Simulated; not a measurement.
{"formula": "C14H22Cl4N4", "space_group": "P-1", "property": "Bader charges", "method": {"name": "r²SCAN+rVV10, with Bader's analysis of the density", "program": "our DFT code", "known_error": "In our tests on over 100 crystals, our DFT code's and VASP's mean charges of an element differed by 0.01 e in the median, and by about 0.3 e at most, in perchlorates, where our DFT code's match a calculation with all the electrons."}, "notes": ["Sites are numbered by element in the order of the structure's list, and are given only where an element's atoms differ by 0.05 e or more.", "A Bader charge is not an oxidation state: in a salt it's usually smaller, and in an alloy it also counts how the atoms share the space.", "Our own script averages the atoms' charges, and gives any maximum of the density on a bond between two like atoms of a non-metal or metalloid to those atoms.", "The remaining notes are on the crystal's structure and ground state.", "In a crystal of molecules, the gap in r²SCAN+rVV10 was typically 35 to 45% narrower than by G₀W₀ in our tests."], "values": {"mean_charges_e": {"C": 0.23, "H": 0.22, "N": -1.25, "Cl": -0.77}, "charges_of_unlike_sites_e": {"C1": 0.04, "C2": 0.28, "C3": 0.27, "C4": 0.04, "C5": 0.49, "C6": -0.03, "C7": 0.5, "H1": 0.11, "H2": 0.09, "H3": 0.49, "H4": 0.48, "H5": 0.17, "H6": 0.12, "H7": 0.09, "H8": 0.13, "H9": 0.1, "H10": 0.14, "H11": 0.52, "N1": -1.13, "N2": -1.37}, "mean_basin_volumes_Å3": {"C": 9.8, "H": 4.9, "N": 12.2, "Cl": 36.1}}, "structure": {"cell": {"a": 5.211, "b": 8.979, "c": 10.587, "alpha": 64.58, "beta": 79.96, "gamma": 85.9}, "sites": [["C", "2i", 0.015, 0.2693, 0.2165], ["C", "2i", 0.0251, 0.5259, 0.4205], ["C", "2i", 0.0715, 0.4151, 0.2409], ["C", "2i", 0.0911, 0.991, 0.2409], ["C", "2i", 0.0991, 0.9889, 0.8412], ["C", "2i", 0.1472, 0.1197, 0.2712], ["C", "2i", 0.1704, 0.7167, 0.8665], ["H", "2i", 0.0503, 0.4805, 0.8136], ["H", "2i", 0.1245, 0.3886, 0.6307], ["H", "2i", 0.1695, 0.6794, 0.5622], ["H", "2i", 0.1594, 0.2963, 0.4451], ["H", "2i", 0.1618, 0.0845, 0.8663], ["H", "2i", 0.1983, 0.8766, 0.2795], ["H", "2i", 0.2184, 0.5814, 0.3728], ["H", "2i", 0.2811, 0.6049, 0.9138], ["H", "2i", 0.2759, 0.4531, 0.2046], ["H", "2i", 0.2945, 0.1027, 0.3375], ["H", "2i", 0.3588, 0.822, 0.961], ["N", "2i", 0.0152, 0.3773, 0.3944], ["N", "2i", 0.2218, 0.8441, 0.8923], ["Cl", "2i", 0.4201, 0.2903, 0.8903], ["Cl", "2i", 0.4887, 0.2063, 0.5188]], "relaxed_in": "r²SCAN+rVV10", "starting_structure": "a measured one from the Crystallography Open Database"}, "ground_state": {"method": "r²SCAN+rVV10", "program": "our DFT code", "energy_above_hull_meV_per_atom": 185, "magnetic_order": "none"}, "notes_on_the_results": {"notes": ["The remaining notes are on the crystal's structure and ground state.", "Its volume ends 5% smaller than in the measured structure from which it began. The calculation leaves out thermal and zero-point expansion."]}, "run_times": {"this_property": ["Our DFT code, r²SCAN+rVV10 single point with Bader charges (44 atoms, 96 k-points): 27 s on 16 vCPUs (AMD EPYC)."]}}